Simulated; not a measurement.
{"formula": "Ba2YWO6", "space_group": "P4_2/m", "property": "band gap", "method": {"name": "HSE06, without phonons or spin–orbit coupling", "program": "dft", "known_error": "In our one test on a magnet of a 4d or 5d metal HSE06's gap was about 2 eV wider than the measured one, and in 44 magnetic insulators of 3d metals it missed by 0.7 eV on average."}, "notes": ["Whether the gap is direct is left open, since the calculated cell is nearly 2 copies of a smaller one, whose bands it folds together.", "Spin–orbit coupling, which is left out, may change this gap.", "An atomic sphere holds only a third to three quarters of a 4d or 5d ion's spin.", "The remaining notes are on the crystal's structure and ground state.", "The crystal's structure is within 0.1 Å of space group I4/m.", "The gap in r²SCAN+U may be too narrow, but a U on Mo or W can also open a gap in a crystal that is really a metal.", "The magnetic orders were compared without spin–orbit coupling, which is strong on W, and can change which is lowest.", "r²SCAN+U can choose the wrong magnetic order, or give one to a crystal that really has none.", "A U can give moments to a compound with one d electron that really has none, as it does the metal SrVO₃, and VO₂, whose ions really pair.", "With a U, an order of the d orbitals can distort a crystal far more than it really does."], "caution": "Some of these results are doubtful; see the notes after them.", "values": {"band_gap_eV": 0.8, "gap_type": null, "least_direct_gap_eV": null, "band_gap_with_spin_orbit_eV": null, "sizes_of_the_largest_moments_within_atomic_spheres_μB": {"W": 0.41}}, "structure": {"cell": {"a": 5.934, "c": 8.49}, "sites": [["Ba", "2e", 0, 0, 0.25], ["Ba", "2f", 0.5, 0.5, 0.25], ["Y", "2c", 0, 0.5, 0], ["W", "2d", 0, 0.5, 0.5], ["O", "4i", 0, 0.5, 0.2625], ["O", "4j", 0.2436, 0.2203, 0], ["O", "4j", 0.2885, 0.7533, 0]], "relaxed_in": "r²SCAN+U (U = 3 eV on W)", "starting_structure": "a calculated one from the Materials Project"}, "ground_state": {"method": "r²SCAN+U", "program": "dft", "energy_above_hull_meV_per_atom": 0, "band_gap_eV": 0.93, "band_gap_with_spin_orbit_eV": 0.94, "magnetic_order": "ferromagnetic", "kind_of_order_is_decided_in_this_method": false}, "notes_on_the_results": {"notes": ["HSE06 can hold up moments and open a false gap in a compound of a 4d or 5d metal that is really a metal, as many ruthenates and molybdates are.", "HSE06 with spin–orbit coupling isn't set up here for magnets. The change that the coupling makes in r²SCAN+U would leave a gap of 0.82 eV, but what it does to this partly filled shell there needn't hold in HSE06.", "The remaining notes are on the crystal's structure and ground state.", "The crystal's relaxation began in space group Pn-3 with 40 atoms in the primitive cell, and didn't keep that symmetry.", "The lowest calculated mixture of competing phases rests on the fitted energy of W, with which that metal's compounds are usually off by 0.1 eV for each of its atoms, and seldom by over 0.3. Alloys and other metal-rich compounds of W are left out in r²SCAN+U, and one of them might lower the mixture.", "The magnetic order is undecided, since the lowest states are too close to rank with confidence.", "The gap depends on the order: in r²SCAN+U and on the same k-points, another state, with opposed spins and no net moment, has a gap that is 0.21 eV wider."]}, "run_times": {"this_property": ["HSE06 single point with band energies, 2 runs (20 atoms, 24 k-points, bands at 4 k-points, spin-polarised): 46 to 52 s each on 16 vCPUs (AMD EPYC).", "PBEsol+U single point, 2 runs (20 atoms, 8 k-points, spin-polarised): 10 to 19 s each on 4 vCPUs (Intel Xeon).", "PBEsol+U search for the lowest filling of the orbitals (20 atoms, 8 k-points, spin-polarised, light settings): 3.1 min on 4 vCPUs (Intel Xeon 6975P-C).", "Together these used 41 vCPU-minutes."]}}